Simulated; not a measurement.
{"formula": "Sr2Ir5Ga4", "space_group": "Fmmm", "property": "electric field gradients and quadrupole couplings", "method": {"name": "r²SCAN", "program": "dft", "known_error": "These runs use's own PAW data, which differ from the ground state's."}, "notes": ["The gradients are for atoms at rest. Vzz is the tensor's principal value of largest size. A coupling is the size of eQVzz/h, for the isotope's tabulated quadrupole moment Q (Stone, IAEA, INDC(NDS)-0833, 2021). A site's number counts its element's sites in the structure's order.", "Spin–orbit coupling is left out, which can move the gradients at and beside Ir. In our tests it moved some heavy elements' by next to nothing, and Bi's in Bi₂Se₃ by over half."], "caution": "Some of these results are doubtful; see the notes after them.", "values": {"sites": {"Sr": {"Vzz_1e21_V_per_m2": -4.27, "asymmetry": 0.55, "isotope": "87Sr", "quadrupole_coupling_size_MHz": 31.5, "highest_NQR_line_MHz": 5.11}, "Ir1": {"Vzz_1e21_V_per_m2": 12.9, "asymmetry": 0.33, "Vzz_axis": "along a", "isotope": "191Ir", "quadrupole_coupling_size_MHz": 255, "highest_NQR_line_MHz": 130}, "Ir2": {"Vzz_1e21_V_per_m2": -18.3, "asymmetry": 0.27, "Vzz_axis": "at 50° to its shortest bond (to Ga)", "isotope": "191Ir", "quadrupole_coupling_size_MHz": 362, "highest_NQR_line_MHz": 183}, "Ir3": {"Vzz_1e21_V_per_m2": -36.0, "asymmetry": 0.25, "Vzz_axis": "along a", "isotope": "191Ir", "quadrupole_coupling_size_MHz": 711, "highest_NQR_line_MHz": 359}, "Ga": {"Vzz_1e21_V_per_m2": -11.0, "asymmetry": 0.69, "isotope": "69Ga", "quadrupole_coupling_size_MHz": 45.7, "highest_NQR_line_MHz": 24.6}}}, "structure": {"cell": {"a": 5.757, "b": 9.881, "c": 14.675}, "sites": [["Sr", "8i", 0, 0, 0.3729], ["Ir", "4a", 0, 0, 0], ["Ir", "8e", 0.25, 0.25, 0], ["Ir", "8f", 0.25, 0.25, 0.25], ["Ga", "16m", 0, 0.1594, 0.1302]], "relaxed_in": "r²SCAN", "starting_structure": "a calculated one from the Alexandria database"}, "ground_state": {"method": "r²SCAN", "program": "dft", "energy_above_hull_meV_per_atom": 62, "magnetic_order": "none"}, "notes_on_the_results": {"notes": ["By Löwdin's projections in the DFT code, Ir1's d orbitals hold 8.10 electrons, and dxy + dx²−y² − (dxz + dyz)/2 − dz² is −0.23, with z along the axis of Vzz; Ir2's d orbitals hold 8.14 electrons, and dxy + dx²−y² − (dxz + dyz)/2 − dz² is +0.25, with z along the axis of Vzz; Ir3's d orbitals hold 8.19 electrons, and dxy + dx²−y² − (dxz + dyz)/2 − dz² is +0.20, with z along the axis of Vzz. These counts move charge from anions to cations, so they compare only between sites with like neighbours, and to about 0.03 electron. A positive imbalance makes Vzz more positive, but uneven p orbitals, which aren't counted, often outweigh it.", "The gradient at Ir1, Ir2 and Ir3 is less sure than the known error says.", "At Sr and Ga, a coarser mesh of k-points may change the gradient by up to a quarter, or by 0.04 × 10²¹ V/m² where it is small."]}, "run_times": {"this_property": ["r²SCAN single point with electric field gradients (11 atoms, 980 k-points): 2.0 min on 4 vCPUs (Intel Xeon).", "r²SCAN single point with electric field gradients on a coarser k-mesh as a check (11 atoms, 448 k-points): 40 s on 4 vCPUs (Intel Xeon).", "r²SCAN single point (11 atoms, 448 k-points): 52 s on 4 vCPUs (AMD EPYC).", "Together these used 14 vCPU-minutes."]}}